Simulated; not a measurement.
{"formula": "CeMnAl2", "space_group": "Cmcm", "property": "plasma frequency and Fermi velocity", "method": {"name": "r²SCAN", "program": "The DFT code and BoltzTraP2 26.3.1", "known_error": "In our tests on 28 metals, its plasma frequencies missed the measured ones by 13% in the median and were mostly too high, most of all in the magnets Fe and FeSn, at 1.7 and 2.6 times the measured."}, "notes": ["BoltzTraP2 interpolated the bands from 672 irreducible k-points. The sums over the Fermi surface are at 300 K, without spin–orbit coupling. The plasma frequency is Drude's, unscreened. All electrons are taken to have one mean free path λ, which isn't calculated. Correlations that make electrons heavier are left out.", "These are the figures of the magnetic order that is given, and can change much with that order.", "Where Ce's 4f states lie at the Fermi level, their correlation can make the real velocity and plasma frequency far lower.", "The remaining notes are on the crystal's structure and ground state.", "r²SCAN leaves the 4f electron of trivalent Ce at the Fermi level, which can make an insulator a metal. A partly filled 4f shell has several states in r²SCAN, and a calculation can end in one that is up to 0.1 eV per atom above the lowest.", "r²SCAN can give a metal moments that are too large, or that the real one lacks, and can choose the wrong order."], "caution": "The crystal's structure or ground state is in some doubt; see the notes after the results.", "values": {"plasma_frequency_eV": 1.53, "rms_fermi_velocity_1e5_m_per_s": 2.77, "resistivity_times_mean_free_path_1e-16_ohm_m2": 62.9, "lowest_plasma_frequency_eV": 1.1, "highest_plasma_frequency_eV": 1.79, "resistivity_times_mean_free_path_along_best_axis_1e-16_ohm_m2": 46.2, "resistivity_times_mean_free_path_along_worst_axis_1e-16_ohm_m2": 110}, "structure": {"cell": {"a": 4.146, "b": 9.147, "c": 7.672}, "sites": [["Ce", "4c", 0, 0.0426, 0.25], ["Mn", "4c", 0, 0.8151, 0.25], ["Al", "8f", 0, 0.3421, 0.0414]], "relaxed_in": "r²SCAN", "starting_structure": "a calculated one from the Alexandria database"}, "ground_state": {"method": "r²SCAN", "program": "dft", "energy_above_hull_meV_per_atom": 39, "magnetic_order": "antiferromagnetic", "kind_of_order_is_decided_in_this_method": false}, "notes_on_the_results": {"notes": ["The plasma frequency is 1.79 eV along c, 1.61 along a and 1.10 along b, with a root mean square of 1.53. On their own k-mesh, these sums have 0.21 states per eV and atom at the Fermi level.", "The resistivity times λ is 46.2 × 10⁻¹⁶ Ω m² along c, 58.8 along a and 110 along b, with a harmonic mean of 62.9.", "The remaining notes are on the crystal's structure and ground state.", "The magnetic order is undecided, since the lowest states are too close to rank with confidence."]}, "run_times": {"this_property": ["r²SCAN single point with band energies, 5 runs (8 atoms, 800 k-points, spin-polarised): from 35 s (bands at 102 k-points) to 52 s (bands at 672 k-points) on 16 vCPUs (Intel Xeon), summing to 3.4 min.", "BoltzTraP2, band interpolation and Boltzmann transport, 3 runs (8 atoms, 10 bands): from 3 s (102 irreducible k-points) to 6 s (672 irreducible k-points) on 4 vCPUs (AMD EPYC), summing to 12 s.", "Together these used 55 vCPU-minutes."]}}